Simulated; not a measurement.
{"material": "amorphous Ge₀.₉Ta₀.₁O₂.₀₅ on 4H-SiC", "family": "amorphous insulators on GaN and silicon carbide", "design": {"channel": "4H-SiC", "host": "Ge", "guest": "Ta", "share": 0.1, "nitrogen": 0}, "what": "one periodic stack of amorphous Ge₀.₉Ta₀.₁O₂.₀₅ and 4H-SiC(0001), with two interfaces", "formula": "Ta4C120Ge32H24O86Si120", "method": "Quenched from the melt with the learned potential PET-MAD, and partly relaxed in r²SCAN with the channel's inner planes held. The barriers use this stack's line-up, HSE06 edges for the channel, and dielectric-dependent PBE0 edges for the vibrating glass. The channel is two mirrored halves, whose backs are capped with hydrogen and face each other across a gap.", "check_against_measurements": {"summary": "Barriers for holes were compared with 18 photoemission values from three groups, mostly of simple oxides on GaN. A change of insulator within one group's values was 0.63 eV off, against 1.03 eV for predicting no change, but among the metal oxides alone it was hardly better than predicting no change. Barriers for electrons failed the same check (1.6 eV off, no better than no change), and oxynitrides, the interface's own dipole and the other properties are unchecked.", "properties": {"barrier for holes": {"bar": "missed, with an error in a change of 0.63 eV, where 0.5 was allowed and predicting no change gives 1.03", "least_change_taken_as_resolved": "0.65 eV"}}, "failed": {"barrier for electrons": "an error in a change of 1.63 eV, against a bar of 0.50 and 1.60 for predicting no change"}}, "known_limit": "Against 12 measured cases on GaN and SiC, ten of this method's conduction edges were within about 0.8 eV, as often high as low. MgO's was about 3 eV too low, and that of an oxide of Al and Ti 1.5 eV too high. So a change in the barrier for electrons between insulators was no better than predicting none.", "caveats": ["By our own rule, a cell is partly crystallised if its cations' strongest Bragg peak is over half a perfect crystal's. Glassy ones have 0.15 to 0.4 of it, and some lie between.", "The hybrid's gaps of these glasses can miss those of real films by about 2 eV either way. Silica's is 9.9 eV against a measured 8.9 (Afanas'ev and Stesmans, 2000), and MgO's barriers on GaN are 2.3 eV for holes and 0.1 for electrons, against a measured 1.2 and 2.8 (Supardan and colleagues, 2019)."], "quench_ps": 14.1, "partly_crystallised": false, "strongest_bragg_peak_of_the_cations": 0.203, "barriers_ev": {"electrons": -0.268, "holes": 3.766}, "r2scan_gap_at_one_k_point_ev": 1.388, "largest_force_left_ev_angstrom": 0.102, "structure_from_learned_potential": {"lattice_angstrom": [[9.228, 5.328, 0.0], [-9.228, 5.328, 0.0], [0.0, 0.0, 46.814]], "sites_fractional": [["Si", 0.0052, 0.5101, 0.5852], ["Si", 0.1764, 0.8435, 0.5862], ["Si", 0.9975, 0.9966, 0.5868], ["Si", 0.1642, 0.3327, 0.5872], ["Si", 0.332, 0.6697, 0.5844], ["Si", 0.3403, 0.1767, 0.5859], ["Si", 0.5058, 0.5117, 0.5866], ["Si", 0.6668, 0.8375, 0.5837], ["Si", 0.5094, 0.0087, 0.5852], ["Si", 0.6721, 0.3424, 0.5844], ["Si", 0.8387, 0.6716, 0.5838], ["Si", 0.8368, 0.17, 0.5843], ["C", 0.1697, 0.6745, 0.5713], ["C", 0.3412, 0.0092, 0.5727], ["C", 0.1662, 0.167, 0.5736], ["C", 0.3333, 0.501, 0.5731], ["C", 0.4997, 0.837, 0.5715], ["C", 0.5045, 0.3434, 0.5723], ["C", 0.6704, 0.6722, 0.5713], ["C", 0.8357, 0.0025, 0.5715], ["C", 0.6719, 0.174, 0.5713], ["C", 0.8381, 0.5053, 0.5711], ["C", 0.0068, 0.8382, 0.5719], ["C", 0.003, 0.3393, 0.5726], ["Si", 0.1669, 0.6682, 0.5314], ["Si", 0.3345, 0.0014, 0.532], ["Si", 0.1662, 0.1664, 0.5325], ["Si", 0.333, 0.4994, 0.5322], ["Si", 0.4995, 0.8339, 0.5314], ["Si", 0.5005, 0.3354, 0.5319], ["Si", 0.6669, 0.6671, 0.5314], ["Si", 0.8341, 0.0002, 0.5315], ["Si", 0.6674, 0.1678, 0.5314], ["Si", 0.8343, 0.5007, 0.5313], ["Si", 0.0016, 0.8345, 0.5317], ["Si", 0.0008, 0.3345, 0.532], ["C", 0.1667, 0.5, 0.5183], ["C", 0.3333, 0.8333, 0.5183], ["C", 0.1667, 1.0, 0.5183], ["C", 0.3333, 0.3333, 0.5183], ["C", 0.5, 0.6667, 0.5183], ["C", 0.5, 0.1667, 0.5183], ["C", 0.6667, 0.5, 0.5183], ["C", 0.8333, 0.8333, 0.5183], ["C", 0.6667, 1.0, 0.5183], ["C", 0.8333, 0.3333, 0.5183], ["C", 0.0, 0.6667, 0.5183], ["C", 0.0, 0.1667, 0.5183], ["Si", 0.1667, 0.5, 0.4778], ["Si", 0.3333, 0.8333, 0.4778], ["Si", 0.1667, 1.0, 0.4778], ["Si", 0.3333, 0.3333, 0.4778], ["Si", 0.5, 0.6667, 0.4778], ["Si", 0.5, 0.1667, 0.4778], ["Si", 0.6667, 0.5, 0.4778], ["Si", 0.8333, 0.8333, 0.4778], ["Si", 0.6667, 1.0, 0.4778], ["Si", 0.8333, 0.3333, 0.4778], ["Si", 0.0, 0.6667, 0.4778], ["Si", 0.0, 0.1667, 0.4778], ["C", 0.1667, 0.6667, 0.4643], ["C", 0.3333, 0.0, 0.4643], ["C", 0.1667, 0.1667, 0.4643], ["C", 0.3333, 0.5, 0.4643], ["C", 0.5, 0.8333, 0.4643], ["C", 0.5, 0.3333, 0.4643], ["C", 0.6667, 0.6667, 0.4643], ["C", 0.8333, 0.0, 0.4643], ["C", 0.6667, 0.1667, 0.4643], ["C", 0.8333, 0.5, 0.4643], ["C", 0.0, 0.8333, 0.4643], ["C", 0.0, 0.3333, 0.4643], ["Si", 0.1667, 0.6667, 0.424], ["Si", 0.3333, 0.0, 0.424], ["Si", 0.1667, 0.1667, 0.424], ["Si", 0.3333, 0.5, 0.424], ["Si", 0.5, 0.8333, 0.424], ["Si", 0.5, 0.3333, 0.424], ["Si", 0.6667, 0.6667, 0.424], ["Si", 0.8333, 0.0, 0.424], ["Si", 0.6667, 0.1667, 0.424], ["Si", 0.8333, 0.5, 0.424], ["Si", 0.0, 0.8333, 0.424], ["Si", 0.0, 0.3333, 0.424], ["C", 1.0, 0.5, 0.4107], ["C", 0.1667, 0.8333, 0.4107], ["C", 0.0, 0.0, 0.4107], ["C", 0.1667, 0.3333, 0.4107], ["C", 0.3333, 0.6667, 0.4107], ["C", 0.3333, 0.1667, 0.4107], ["C", 0.5, 0.5, 0.4107], ["C", 0.6667, 0.8333, 0.4107], ["C", 0.5, 1.0, 0.4107], ["C", 0.6667, 0.3333, 0.4107], ["C", 0.8333, 0.6667, 0.4107], ["C", 0.8333, 0.1667, 0.4107], ["Si", 1.0, 0.5, 0.3702], ["Si", 0.1667, 0.8333, 0.3702], ["Si", 0.0, 0.0, 0.3702], ["Si", 0.1667, 0.3333, 0.3702], ["Si", 0.3333, 0.6667, 0.3702], ["Si", 0.3333, 0.1667, 0.3702], ["Si", 0.5, 0.5, 0.3702], ["Si", 0.6667, 0.8333, 0.3702], ["Si", 0.5, 1.0, 0.3702], ["Si", 0.6667, 0.3333, 0.3702], ["Si", 0.8333, 0.6667, 0.3702], ["Si", 0.8333, 0.1667, 0.3702], ["C", 0.1667, 0.6667, 0.3568], ["C", 0.3333, 0.0, 0.3568], ["C", 0.1667, 0.1667, 0.3568], ["C", 0.3333, 0.5, 0.3568], ["C", 0.5, 0.8333, 0.3568], ["C", 0.5, 0.3333, 0.3568], ["C", 0.6667, 0.6667, 0.3568], ["C", 0.8333, 0.0, 0.3568], ["C", 0.6667, 0.1667, 0.3568], ["C", 0.8333, 0.5, 0.3568], ["C", 0.0, 0.8333, 0.3568], ["C", 0.0, 0.3333, 0.3568], ["H", 0.1667, 0.6667, 0.3339], ["H", 0.3333, 0.0, 0.3339], ["H", 0.1667, 0.1667, 0.3339], ["H", 0.3333, 0.5, 0.3339], ["H", 0.5, 0.8333, 0.3339], ["H", 0.5, 0.3333, 0.3339], ["H", 0.6667, 0.6667, 0.3339], ["H", 0.8333, 0.0, 0.3339], ["H", 0.6667, 0.1667, 0.3339], ["H", 0.8333, 0.5, 0.3339], ["H", 0.0, 0.8333, 0.3339], ["H", 0.0, 0.3333, 0.3339], ["Si", 0.0001, 0.4946, 0.9998], ["Si", 0.1659, 0.8317, 0.9988], ["Si", 0.0009, 0.0044, 0.0003], ["Si", 0.1689, 0.3351, 0.0022], ["Si", 0.33, 0.6672, 0.998], ["Si", 0.3252, 0.1685, 0.9982], ["Si", 0.4992, 0.4987, 0.999], ["Si", 0.6699, 0.8343, 0.9984], ["Si", 0.5049, 0.0129, 0.9965], ["Si", 0.6664, 0.3343, 0.0002], ["Si", 0.8361, 0.6705, 0.9997], ["Si", 0.8336, 0.1672, 0.0021], ["C", 0.1648, 0.6651, 0.013], ["C", 0.3328, 0.0021, 0.0112], ["C", 0.1645, 0.1673, 0.015], ["C", 0.3362, 0.505, 0.0131], ["C", 0.5009, 0.8379, 0.0098], ["C", 0.497, 0.3323, 0.0128], ["C", 0.6666, 0.6666, 0.0127], ["C", 0.8321, 0.9986, 0.0138], ["C", 0.667, 0.169, 0.0142], ["C", 0.8357, 0.5024, 0.0125], ["C", 0.002, 0.8365, 0.013], ["C", 0.0007, 0.3335, 0.0148], ["Si", 0.1663, 0.6663, 0.0534], ["Si", 0.3335, 0.0006, 0.0525], ["Si", 0.1664, 0.1663, 0.0543], ["Si", 0.3344, 0.5015, 0.0535], ["Si", 0.5002, 0.8346, 0.0522], ["Si", 0.499, 0.3328, 0.0532], ["Si", 0.6665, 0.6666, 0.0533], ["Si", 0.8329, 0.9992, 0.0538], ["Si", 0.6658, 0.1665, 0.0538], ["Si", 0.834, 0.5006, 0.0533], ["Si", 0.0007, 0.8341, 0.0534], ["Si", 0.0001, 0.3336, 0.0544], ["C", 0.1667, 0.5, 0.0671], ["C", 0.3333, 0.8333, 0.0671], ["C", 0.1667, 1.0, 0.0671], ["C", 0.3333, 0.3333, 0.0671], ["C", 0.5, 0.6667, 0.0671], ["C", 0.5, 0.1667, 0.0671], ["C", 0.6667, 0.5, 0.0671], ["C", 0.8333, 0.8333, 0.0671], ["C", 0.6667, 1.0, 0.0671], ["C", 0.8333, 0.3333, 0.0671], ["C", 0.0, 0.6667, 0.0671], ["C", 0.0, 0.1667, 0.0671], ["Si", 0.1667, 0.5, 0.1076], ["Si", 0.3333, 0.8333, 0.1076], ["Si", 0.1667, 1.0, 0.1076], ["Si", 0.3333, 0.3333, 0.1076], ["Si", 0.5, 0.6667, 0.1076], ["Si", 0.5, 0.1667, 0.1076], ["Si", 0.6667, 0.5, 0.1076], ["Si", 0.8333, 0.8333, 0.1076], ["Si", 0.6667, 1.0, 0.1076], ["Si", 0.8333, 0.3333, 0.1076], ["Si", 0.0, 0.6667, 0.1076], ["Si", 0.0, 0.1667, 0.1076], ["C", 0.1667, 0.6667, 0.121], ["C", 0.3333, 0.0, 0.121], ["C", 0.1667, 0.1667, 0.121], ["C", 0.3333, 0.5, 0.121], ["C", 0.5, 0.8333, 0.121], ["C", 0.5, 0.3333, 0.121], ["C", 0.6667, 0.6667, 0.121], ["C", 0.8333, 0.0, 0.121], ["C", 0.6667, 0.1667, 0.121], ["C", 0.8333, 0.5, 0.121], ["C", 0.0, 0.8333, 0.121], ["C", 0.0, 0.3333, 0.121], ["Si", 0.1667, 0.6667, 0.1614], ["Si", 0.3333, 0.0, 0.1614], ["Si", 0.1667, 0.1667, 0.1614], ["Si", 0.3333, 0.5, 0.1614], ["Si", 0.5, 0.8333, 0.1614], ["Si", 0.5, 0.3333, 0.1614], ["Si", 0.6667, 0.6667, 0.1614], ["Si", 0.8333, 0.0, 0.1614], ["Si", 0.6667, 0.1667, 0.1614], ["Si", 0.8333, 0.5, 0.1614], ["Si", 0.0, 0.8333, 0.1614], ["Si", 0.0, 0.3333, 0.1614], ["C", 1.0, 0.5, 0.1747], ["C", 0.1667, 0.8333, 0.1747], ["C", 0.0, 0.0, 0.1747], ["C", 0.1667, 0.3333, 0.1747], ["C", 0.3333, 0.6667, 0.1747], ["C", 0.3333, 0.1667, 0.1747], ["C", 0.5, 0.5, 0.1747], ["C", 0.6667, 0.8333, 0.1747], ["C", 0.5, 1.0, 0.1747], ["C", 0.6667, 0.3333, 0.1747], ["C", 0.8333, 0.6667, 0.1747], ["C", 0.8333, 0.1667, 0.1747], ["Si", 1.0, 0.5, 0.2151], ["Si", 0.1667, 0.8333, 0.2151], ["Si", 0.0, 0.0, 0.2151], ["Si", 0.1667, 0.3333, 0.2151], ["Si", 0.3333, 0.6667, 0.2151], ["Si", 0.3333, 0.1667, 0.2151], ["Si", 0.5, 0.5, 0.2151], ["Si", 0.6667, 0.8333, 0.2151], ["Si", 0.5, 1.0, 0.2151], ["Si", 0.6667, 0.3333, 0.2151], ["Si", 0.8333, 0.6667, 0.2151], ["Si", 0.8333, 0.1667, 0.2151], ["C", 0.1667, 0.6667, 0.2286], ["C", 0.3333, 0.0, 0.2286], ["C", 0.1667, 0.1667, 0.2286], ["C", 0.3333, 0.5, 0.2286], ["C", 0.5, 0.8333, 0.2286], ["C", 0.5, 0.3333, 0.2286], ["C", 0.6667, 0.6667, 0.2286], ["C", 0.8333, 0.0, 0.2286], ["C", 0.6667, 0.1667, 0.2286], ["C", 0.8333, 0.5, 0.2286], ["C", 0.0, 0.8333, 0.2286], ["C", 0.0, 0.3333, 0.2286], ["H", 0.1667, 0.6667, 0.2515], ["H", 0.3333, 0.0, 0.2515], ["H", 0.1667, 0.1667, 0.2515], ["H", 0.3333, 0.5, 0.2515], ["H", 0.5, 0.8333, 0.2515], ["H", 0.5, 0.3333, 0.2515], ["H", 0.6667, 0.6667, 0.2515], ["H", 0.8333, 0.0, 0.2515], ["H", 0.6667, 0.1667, 0.2515], ["H", 0.8333, 0.5, 0.2515], ["H", 0.0, 0.8333, 0.2515], ["H", 0.0, 0.3333, 0.2515], ["O", 0.7399, 0.7455, 0.6629], ["O", 0.8178, 0.5334, 0.672], ["O", 0.7848, 0.2821, 0.9213], ["O", 0.0897, 0.4018, 0.7485], ["O", 0.8364, 0.1686, 0.9678], ["O", 0.7258, 0.142, 0.7974], ["Ge", 0.365, 0.2382, 0.6564], ["O", 0.8885, 0.6545, 0.8738], ["O", 0.1235, 0.9591, 0.8186], ["O", 0.5265, 0.0785, 0.9069], ["Ge", 0.5145, 0.6488, 0.8858], ["O", 0.3985, 0.4375, 0.7579], ["Ge", 0.2878, 0.0478, 0.7989], ["O", 0.8259, 0.1948, 0.7201], ["O", 0.9745, 0.5183, 0.7159], ["Ge", 0.4557, 0.8597, 0.6798], ["Ge", 0.6995, 0.3721, 0.6555], ["O", 0.8374, 0.1578, 0.619], ["Ge", 0.7843, 0.7755, 0.9423], ["Ge", 0.991, 0.1286, 0.8378], ["Ge", 0.606, 0.2076, 0.937], ["O", 0.4165, 0.996, 0.6695], ["O", 0.0309, 0.2411, 0.924], ["O", 0.5166, 0.5382, 0.6218], ["O", 0.2191, 0.4575, 0.8055], ["O", 0.0168, 0.532, 0.6201], ["O", 0.1427, 0.3139, 0.6219], ["O", 0.6709, 0.684, 0.7535], ["O", 0.8991, 0.73, 0.7182], ["Ge", 0.5821, 0.4915, 0.7556], ["O", 0.2593, 0.7403, 0.8101], ["O", 0.1574, 0.8118, 0.9639], ["O", 0.3579, 0.1933, 0.6201], ["O", 0.0286, 0.6023, 0.9187], ["O", 0.5253, 0.8997, 0.716], ["O", 0.5166, 0.8455, 0.7848], ["Ge", 0.06, 0.6872, 0.8855], ["Ge", 0.3453, 0.8208, 0.7772], ["Ge", 0.5229, 0.4578, 0.9294], ["O", 0.7607, 0.972, 0.7534], ["O", 0.2965, 0.175, 0.9643], ["O", 0.0425, 0.2197, 0.6864], ["Ge", 0.1524, 0.3374, 0.6594], ["O", 0.5198, 0.0478, 0.962], ["Ta", 0.1728, 0.0667, 0.8782], ["O", 0.3091, 0.6611, 0.9629], ["O", 0.6583, 0.4494, 0.7257], ["O", 0.1291, 0.4813, 0.667], ["Ge", 0.7794, 0.2477, 0.8289], ["Ge", 0.0733, 0.5607, 0.7477], ["O", 0.6606, 0.9759, 0.6704], ["Ge", 0.8369, 0.7845, 0.8791], ["O", 0.1042, 0.187, 0.7438], ["Ge", 0.0131, 0.2519, 0.722], ["O", 0.8113, 0.9319, 0.8116], ["O", 0.3947, 0.6271, 0.856], ["Ge", 0.4587, 0.8966, 0.901], ["O", 0.2559, 0.6947, 0.7496], ["Ge", 0.8348, 0.536, 0.7972], ["O", 0.672, 0.3404, 0.966], ["O", 0.8882, 0.8775, 0.9124], ["Ge", 0.7009, 0.9734, 0.7882], ["Ta", 0.2062, 0.3073, 0.7768], ["O", 0.8356, 0.942, 0.7064], ["Ge", 0.1776, 0.6839, 0.9434], ["Ta", 0.8414, 0.8394, 0.7393], ["Ta", 0.2398, 0.5926, 0.8339], ["O", 0.1058, 0.5907, 0.8599], ["Ge", 0.9439, 0.8728, 0.8052], ["O", 0.0314, 0.8125, 0.6662], ["O", 0.3203, 0.6636, 0.6193], ["O", 0.4444, 0.9147, 0.8631], ["O", 0.1722, 0.3345, 0.9677], ["O", 0.9553, 0.9548, 0.8583], ["O", 0.1962, 0.8498, 0.6211], ["O", 0.8546, 0.691, 0.8142], ["O", 0.6551, 0.4429, 0.7847], ["O", 0.6875, 0.835, 0.9632], ["O", 0.6666, 0.7077, 0.8633], ["Ge", 0.9031, 0.8097, 0.6437], ["O", 0.1475, 0.8769, 0.8805], ["O", 0.8806, 0.4274, 0.8172], ["O", 0.6555, 0.8389, 0.6185], ["O", 0.0119, 0.4788, 0.9641], ["O", 0.9804, 0.9029, 0.7685], ["O", 0.4562, 0.7002, 0.6677], ["O", 0.5337, 0.3128, 0.6713], ["O", 0.8835, 0.197, 0.8492], ["O", 0.3062, 0.2117, 0.788], ["O", 0.8414, 0.6694, 0.6182], ["O", 0.5253, 0.3039, 0.92], ["O", 0.1526, 0.2121, 0.8566], ["O", 0.6729, 0.6292, 0.9187], ["Ge", 0.9289, 0.3031, 0.942], ["O", 0.4128, 0.4811, 0.903], ["Ge", 0.6907, 0.0977, 0.6422], ["O", 0.4324, 0.0624, 0.8178], ["O", 0.7536, 0.249, 0.6641], ["O", 0.0018, 0.0146, 0.965], ["O", 0.2348, 0.75, 0.6701], ["O", 0.3017, 0.955, 0.7689], ["Ge", 0.83, 0.549, 0.7091], ["Ge", 0.1718, 0.6178, 0.6424], ["Ge", 0.1345, 0.1779, 0.9469], ["O", 0.6803, 0.3549, 0.6188], ["O", 0.187, 0.1269, 0.9146], ["O", 0.3646, 0.1522, 0.8666], ["O", 0.6507, 0.239, 0.8522], ["O", 0.9782, 0.97, 0.6217], ["O", 0.4962, 0.4999, 0.9641], ["Ge", 0.5808, 0.6962, 0.6438], ["O", 0.5579, 0.8077, 0.9049], ["O", 0.97, 0.6017, 0.7707], ["O", 0.2841, 0.7713, 0.9119], ["O", 0.8449, 0.6853, 0.9647], ["Ge", 0.223, 0.9132, 0.6591], ["Ge", 0.7159, 0.009, 0.7124], ["Ge", 0.4771, 0.0886, 0.8548], ["O", 0.3271, 0.3736, 0.6658], ["O", 0.046, 0.1774, 0.8016], ["O", 0.2246, 0.0757, 0.6688], ["O", 0.5353, 0.0224, 0.62]]}, "structure_after_r2scan": {"lattice_angstrom": [[9.228, 5.328, 0.0], [-9.228, 5.328, 0.0], [0.0, 0.0, 46.814]], "sites_fractional": [["Si", 0.0017, 0.5048, 0.585], ["Si", 0.1728, 0.8386, 0.5861], ["Si", 0.9945, 0.9918, 0.5871], ["Si", 0.1616, 0.3278, 0.587], ["Si", 0.3288, 0.6648, 0.5845], ["Si", 0.3371, 0.1717, 0.5858], ["Si", 0.5026, 0.506, 0.5862], ["Si", 0.6636, 0.8327, 0.5838], ["Si", 0.5054, 0.0036, 0.585], ["Si", 0.6693, 0.3369, 0.5842], ["Si", 0.8357, 0.6666, 0.5838], ["Si", 0.8341, 0.1659, 0.5846], ["C", 0.167, 0.6701, 0.5715], ["C", 0.3379, 0.0048, 0.5727], ["C", 0.1638, 0.1628, 0.5738], ["C", 0.3309, 0.497, 0.5731], ["C", 0.4969, 0.8325, 0.5716], ["C", 0.5019, 0.3384, 0.5724], ["C", 0.668, 0.6683, 0.5715], ["C", 0.8332, 0.9989, 0.572], ["C", 0.6693, 0.1694, 0.5714], ["C", 0.835, 0.5007, 0.5711], ["C", 0.0037, 0.834, 0.5721], ["C", 0.0005, 0.3351, 0.5727], ["Si", 0.1665, 0.6675, 0.5314], ["Si", 0.334, 0.0007, 0.5319], ["Si", 0.1656, 0.1655, 0.5324], ["Si", 0.3326, 0.4987, 0.5321], ["Si", 0.4989, 0.833, 0.5314], ["Si", 0.5002, 0.3346, 0.5318], ["Si", 0.6666, 0.6666, 0.5314], ["Si", 0.8337, 0.9996, 0.5316], ["Si", 0.6671, 0.1671, 0.5313], ["Si", 0.8338, 0.5, 0.5312], ["Si", 0.0011, 0.8338, 0.5317], ["Si", 0.0002, 0.3337, 0.5319], ["C", 0.1667, 0.5, 0.5183], ["C", 0.3333, 0.8333, 0.5183], ["C", 0.1667, 1.0, 0.5183], ["C", 0.3333, 0.3333, 0.5183], ["C", 0.5, 0.6667, 0.5183], ["C", 0.5, 0.1667, 0.5183], ["C", 0.6667, 0.5, 0.5183], ["C", 0.8333, 0.8333, 0.5183], ["C", 0.6667, 1.0, 0.5183], ["C", 0.8333, 0.3333, 0.5183], ["C", 0.0, 0.6667, 0.5183], ["C", 0.0, 0.1667, 0.5183], ["Si", 0.1667, 0.5, 0.4778], ["Si", 0.3333, 0.8333, 0.4778], ["Si", 0.1667, 1.0, 0.4778], ["Si", 0.3333, 0.3333, 0.4778], ["Si", 0.5, 0.6667, 0.4778], ["Si", 0.5, 0.1667, 0.4778], ["Si", 0.6667, 0.5, 0.4778], ["Si", 0.8333, 0.8333, 0.4778], ["Si", 0.6667, 1.0, 0.4778], ["Si", 0.8333, 0.3333, 0.4778], ["Si", 0.0, 0.6667, 0.4778], ["Si", 0.0, 0.1667, 0.4778], ["C", 0.1667, 0.6667, 0.4643], ["C", 0.3333, 0.0, 0.4643], ["C", 0.1667, 0.1667, 0.4643], ["C", 0.3333, 0.5, 0.4643], ["C", 0.5, 0.8333, 0.4643], ["C", 0.5, 0.3333, 0.4643], ["C", 0.6667, 0.6667, 0.4643], ["C", 0.8333, 0.0, 0.4643], ["C", 0.6667, 0.1667, 0.4643], ["C", 0.8333, 0.5, 0.4643], ["C", 0.0, 0.8333, 0.4643], ["C", 0.0, 0.3333, 0.4643], ["Si", 0.1667, 0.6667, 0.424], ["Si", 0.3333, 0.0, 0.424], ["Si", 0.1667, 0.1667, 0.424], ["Si", 0.3333, 0.5, 0.424], ["Si", 0.5, 0.8333, 0.424], ["Si", 0.5, 0.3333, 0.424], ["Si", 0.6667, 0.6667, 0.424], ["Si", 0.8333, 0.0, 0.424], ["Si", 0.6667, 0.1667, 0.424], ["Si", 0.8333, 0.5, 0.424], ["Si", 0.0, 0.8333, 0.424], ["Si", 0.0, 0.3333, 0.424], ["C", 1.0, 0.5, 0.4107], ["C", 0.1667, 0.8333, 0.4107], ["C", 0.0, 0.0, 0.4107], ["C", 0.1667, 0.3333, 0.4107], ["C", 0.3333, 0.6667, 0.4107], ["C", 0.3333, 0.1667, 0.4107], ["C", 0.5, 0.5, 0.4107], ["C", 0.6667, 0.8333, 0.4107], ["C", 0.5, 1.0, 0.4107], ["C", 0.6667, 0.3333, 0.4107], ["C", 0.8333, 0.6667, 0.4107], ["C", 0.8333, 0.1667, 0.4107], ["Si", 1.0, 0.5, 0.3702], ["Si", 0.1667, 0.8333, 0.3702], ["Si", 0.0, 0.0, 0.3702], ["Si", 0.1667, 0.3333, 0.3702], ["Si", 0.3333, 0.6667, 0.3702], ["Si", 0.3333, 0.1667, 0.3702], ["Si", 0.5, 0.5, 0.3702], ["Si", 0.6667, 0.8333, 0.3702], ["Si", 0.5, 1.0, 0.3702], ["Si", 0.6667, 0.3333, 0.3702], ["Si", 0.8333, 0.6667, 0.3702], ["Si", 0.8333, 0.1667, 0.3702], ["C", 0.1667, 0.6667, 0.3568], ["C", 0.3333, 0.0, 0.3568], ["C", 0.1667, 0.1667, 0.3568], ["C", 0.3333, 0.5, 0.3568], ["C", 0.5, 0.8333, 0.3568], ["C", 0.5, 0.3333, 0.3568], ["C", 0.6667, 0.6667, 0.3568], ["C", 0.8333, 0.0, 0.3568], ["C", 0.6667, 0.1667, 0.3568], ["C", 0.8333, 0.5, 0.3568], ["C", 0.0, 0.8333, 0.3568], ["C", 0.0, 0.3333, 0.3568], ["H", 0.1667, 0.6667, 0.3339], ["H", 0.3333, 0.0, 0.3339], ["H", 0.1667, 0.1667, 0.3339], ["H", 0.3333, 0.5, 0.3339], ["H", 0.5, 0.8333, 0.3339], ["H", 0.5, 0.3333, 0.3339], ["H", 0.6667, 0.6667, 0.3339], ["H", 0.8333, 0.0, 0.3339], ["H", 0.6667, 0.1667, 0.3339], ["H", 0.8333, 0.5, 0.3339], ["H", 0.0, 0.8333, 0.3339], ["H", 0.0, 0.3333, 0.3339], ["Si", 0.9991, 0.4923, 0.0008], ["Si", 0.1638, 0.828, 0.9991], ["Si", 0.9997, 0.0017, 0.0009], ["Si", 0.1676, 0.3329, 0.0026], ["Si", 0.3293, 0.6642, 0.9987], ["Si", 0.3251, 0.1667, 0.9987], ["Si", 0.4986, 0.4958, 0.9996], ["Si", 0.6686, 0.8314, 0.9989], ["Si", 0.5033, 0.0085, 0.9973], ["Si", 0.665, 0.3309, 0.0003], ["Si", 0.8348, 0.6675, 0.0004], ["Si", 0.8326, 0.1648, 0.0025], ["C", 0.1641, 0.6629, 0.0134], ["C", 0.3313, 0.9993, 0.0111], ["C", 0.1641, 0.1654, 0.0151], ["C", 0.3355, 0.5022, 0.0133], ["C", 0.5, 0.8349, 0.0101], ["C", 0.4969, 0.33, 0.013], ["C", 0.6655, 0.6642, 0.013], ["C", 0.8309, 0.9964, 0.0139], ["C", 0.6661, 0.1664, 0.0142], ["C", 0.834, 0.4994, 0.0126], ["C", 0.001, 0.834, 0.0131], ["C", 0.9996, 0.3309, 0.0151], ["Si", 0.1661, 0.6658, 0.0536], ["Si", 0.333, 0.0001, 0.0526], ["Si", 0.1662, 0.166, 0.0544], ["Si", 0.3342, 0.501, 0.0536], ["Si", 0.5001, 0.8339, 0.0524], ["Si", 0.4989, 0.3323, 0.0534], ["Si", 0.6662, 0.6661, 0.0535], ["Si", 0.8326, 0.9988, 0.0539], ["Si", 0.6657, 0.1662, 0.0539], ["Si", 0.8336, 0.5, 0.0535], ["Si", 0.0006, 0.8338, 0.0536], ["Si", 0.9999, 0.3331, 0.0546], ["C", 0.1667, 0.5, 0.0671], ["C", 0.3333, 0.8333, 0.0671], ["C", 0.1667, 1.0, 0.0671], ["C", 0.3333, 0.3333, 0.0671], ["C", 0.5, 0.6667, 0.0671], ["C", 0.5, 0.1667, 0.0671], ["C", 0.6667, 0.5, 0.0671], ["C", 0.8333, 0.8333, 0.0671], ["C", 0.6667, 1.0, 0.0671], ["C", 0.8333, 0.3333, 0.0671], ["C", 0.0, 0.6667, 0.0671], ["C", 0.0, 0.1667, 0.0671], ["Si", 0.1667, 0.5, 0.1076], ["Si", 0.3333, 0.8333, 0.1076], ["Si", 0.1667, 1.0, 0.1076], ["Si", 0.3333, 0.3333, 0.1076], ["Si", 0.5, 0.6667, 0.1076], ["Si", 0.5, 0.1667, 0.1076], ["Si", 0.6667, 0.5, 0.1076], ["Si", 0.8333, 0.8333, 0.1076], ["Si", 0.6667, 1.0, 0.1076], ["Si", 0.8333, 0.3333, 0.1076], ["Si", 0.0, 0.6667, 0.1076], ["Si", 0.0, 0.1667, 0.1076], ["C", 0.1667, 0.6667, 0.121], ["C", 0.3333, 0.0, 0.121], ["C", 0.1667, 0.1667, 0.121], ["C", 0.3333, 0.5, 0.121], ["C", 0.5, 0.8333, 0.121], ["C", 0.5, 0.3333, 0.121], ["C", 0.6667, 0.6667, 0.121], ["C", 0.8333, 0.0, 0.121], ["C", 0.6667, 0.1667, 0.121], ["C", 0.8333, 0.5, 0.121], ["C", 0.0, 0.8333, 0.121], ["C", 0.0, 0.3333, 0.121], ["Si", 0.1667, 0.6667, 0.1614], ["Si", 0.3333, 0.0, 0.1614], ["Si", 0.1667, 0.1667, 0.1614], ["Si", 0.3333, 0.5, 0.1614], ["Si", 0.5, 0.8333, 0.1614], ["Si", 0.5, 0.3333, 0.1614], ["Si", 0.6667, 0.6667, 0.1614], ["Si", 0.8333, 0.0, 0.1614], ["Si", 0.6667, 0.1667, 0.1614], ["Si", 0.8333, 0.5, 0.1614], ["Si", 0.0, 0.8333, 0.1614], ["Si", 0.0, 0.3333, 0.1614], ["C", 1.0, 0.5, 0.1747], ["C", 0.1667, 0.8333, 0.1747], ["C", 0.0, 0.0, 0.1747], ["C", 0.1667, 0.3333, 0.1747], ["C", 0.3333, 0.6667, 0.1747], ["C", 0.3333, 0.1667, 0.1747], ["C", 0.5, 0.5, 0.1747], ["C", 0.6667, 0.8333, 0.1747], ["C", 0.5, 1.0, 0.1747], ["C", 0.6667, 0.3333, 0.1747], ["C", 0.8333, 0.6667, 0.1747], ["C", 0.8333, 0.1667, 0.1747], ["Si", 1.0, 0.5, 0.2151], ["Si", 0.1667, 0.8333, 0.2151], ["Si", 0.0, 0.0, 0.2151], ["Si", 0.1667, 0.3333, 0.2151], ["Si", 0.3333, 0.6667, 0.2151], ["Si", 0.3333, 0.1667, 0.2151], ["Si", 0.5, 0.5, 0.2151], ["Si", 0.6667, 0.8333, 0.2151], ["Si", 0.5, 1.0, 0.2151], ["Si", 0.6667, 0.3333, 0.2151], ["Si", 0.8333, 0.6667, 0.2151], ["Si", 0.8333, 0.1667, 0.2151], ["C", 0.1667, 0.6667, 0.2286], ["C", 0.3333, 0.0, 0.2286], ["C", 0.1667, 0.1667, 0.2286], ["C", 0.3333, 0.5, 0.2286], ["C", 0.5, 0.8333, 0.2286], ["C", 0.5, 0.3333, 0.2286], ["C", 0.6667, 0.6667, 0.2286], ["C", 0.8333, 0.0, 0.2286], ["C", 0.6667, 0.1667, 0.2286], ["C", 0.8333, 0.5, 0.2286], ["C", 0.0, 0.8333, 0.2286], ["C", 0.0, 0.3333, 0.2286], ["H", 0.1667, 0.6667, 0.2515], ["H", 0.3333, 0.0, 0.2515], ["H", 0.1667, 0.1667, 0.2515], ["H", 0.3333, 0.5, 0.2515], ["H", 0.5, 0.8333, 0.2515], ["H", 0.5, 0.3333, 0.2515], ["H", 0.6667, 0.6667, 0.2515], ["H", 0.8333, 0.0, 0.2515], ["H", 0.6667, 0.1667, 0.2515], ["H", 0.8333, 0.5, 0.2515], ["H", 0.0, 0.8333, 0.2515], ["H", 0.0, 0.3333, 0.2515], ["O", 0.7334, 0.7312, 0.6625], ["O", 0.8127, 0.5142, 0.6723], ["O", 0.7804, 0.2702, 0.9214], ["O", 0.0667, 0.359, 0.7493], ["O", 0.8367, 0.1662, 0.9681], ["O", 0.6993, 0.0903, 0.7998], ["Ge", 0.3563, 0.2269, 0.6563], ["O", 0.8815, 0.6347, 0.8742], ["O", 0.0984, 0.9077, 0.8189], ["O", 0.5221, 0.0567, 0.9077], ["Ge", 0.5019, 0.6242, 0.8865], ["O", 0.3821, 0.3913, 0.7592], ["Ge", 0.2636, 0.9985, 0.7997], ["O", 0.8079, 0.1563, 0.7214], ["O", 0.9585, 0.4844, 0.7166], ["Ge", 0.4359, 0.8343, 0.6788], ["Ge", 0.6899, 0.3567, 0.6552], ["O", 0.833, 0.1541, 0.6197], ["Ge", 0.7764, 0.762, 0.9431], ["Ge", 0.9792, 0.093, 0.8388], ["Ge", 0.6026, 0.1932, 0.9376], ["O", 0.4063, 0.9781, 0.6697], ["O", 0.032, 0.2374, 0.924], ["O", 0.5105, 0.5258, 0.6217], ["O", 0.1996, 0.4099, 0.8064], ["O", 0.0096, 0.5215, 0.6202], ["O", 0.1382, 0.3056, 0.6218], ["O", 0.6512, 0.6435, 0.7545], ["O", 0.8809, 0.6973, 0.7192], ["Ge", 0.5668, 0.4513, 0.7557], ["O", 0.2411, 0.6934, 0.8112], ["O", 0.1512, 0.8013, 0.9642], ["O", 0.3522, 0.1838, 0.6203], ["O", 0.0162, 0.5816, 0.9196], ["O", 0.5115, 0.8727, 0.7146], ["O", 0.4972, 0.7956, 0.7871], ["Ge", 0.0522, 0.6654, 0.8865], ["Ge", 0.3282, 0.7731, 0.7785], ["Ge", 0.5213, 0.4406, 0.9308], ["O", 0.7433, 0.9322, 0.7555], ["O", 0.2982, 0.1765, 0.9646], ["O", 0.0248, 0.1971, 0.6859], ["Ge", 0.1382, 0.3183, 0.6593], ["O", 0.5172, 0.0385, 0.9626], ["Ta", 0.1632, 0.045, 0.8802], ["O", 0.3068, 0.6562, 0.9637], ["O", 0.6464, 0.4129, 0.726], ["O", 0.119, 0.4644, 0.6672], ["Ge", 0.7617, 0.2054, 0.8296], ["Ge", 0.0564, 0.5206, 0.7482], ["O", 0.6514, 0.9571, 0.6691], ["Ge", 0.8241, 0.7587, 0.8808], ["O", 0.0848, 0.1465, 0.7438], ["Ge", 0.9947, 0.2134, 0.7223], ["O", 0.7897, 0.8825, 0.8131], ["O", 0.3768, 0.5909, 0.8569], ["Ge", 0.446, 0.8726, 0.9029], ["O", 0.2412, 0.6473, 0.7508], ["Ge", 0.8178, 0.4925, 0.7972], ["O", 0.6678, 0.3312, 0.9659], ["O", 0.8805, 0.8614, 0.9129], ["Ge", 0.6817, 0.9255, 0.7898], ["Ta", 0.1865, 0.2629, 0.7775], ["O", 0.8185, 0.9115, 0.7069], ["Ge", 0.1636, 0.6641, 0.9454], ["Ta", 0.8174, 0.8048, 0.7399], ["Ta", 0.218, 0.5462, 0.8353], ["O", 0.0935, 0.5625, 0.8612], ["Ge", 0.9202, 0.8254, 0.8051], ["O", 0.024, 0.8016, 0.6668], ["O", 0.315, 0.6549, 0.6196], ["O", 0.4276, 0.8847, 0.8649], ["O", 0.1681, 0.3304, 0.9681], ["O", 0.9457, 0.929, 0.8596], ["O", 0.1896, 0.8422, 0.6212], ["O", 0.8319, 0.6439, 0.8145], ["O", 0.6391, 0.3991, 0.7845], ["O", 0.6851, 0.8287, 0.9634], ["O", 0.6555, 0.687, 0.8644], ["Ge", 0.8981, 0.7997, 0.6435], ["O", 0.1383, 0.8562, 0.8826], ["O", 0.8648, 0.3833, 0.8168], ["O", 0.65, 0.8308, 0.6188], ["O", 0.0132, 0.4761, 0.9648], ["O", 0.9579, 0.8585, 0.7686], ["O", 0.4491, 0.6814, 0.6675], ["O", 0.5266, 0.3107, 0.6709], ["O", 0.8715, 0.1623, 0.8499], ["O", 0.2797, 0.161, 0.7884], ["O", 0.8379, 0.6598, 0.6183], ["O", 0.5204, 0.2866, 0.9201], ["O", 0.1435, 0.186, 0.8567], ["O", 0.6704, 0.6127, 0.9194], ["Ge", 0.9274, 0.2968, 0.9419], ["O", 0.4069, 0.4592, 0.9047], ["Ge", 0.6816, 0.0839, 0.6416], ["O", 0.4085, 0.0234, 0.8196], ["O", 0.7305, 0.2253, 0.6656], ["O", 0.0021, 0.012, 0.9655], ["O", 0.2243, 0.7323, 0.67], ["O", 0.2832, 0.9059, 0.7704], ["Ge", 0.8171, 0.5193, 0.7094], ["Ge", 0.1635, 0.5999, 0.6421], ["Ge", 0.1344, 0.1744, 0.9479], ["O", 0.6785, 0.3427, 0.6187], ["O", 0.1794, 0.1124, 0.9158], ["O", 0.3546, 0.1284, 0.8683], ["O", 0.6354, 0.2041, 0.8524], ["O", 0.9734, 0.9623, 0.6222], ["O", 0.4979, 0.4956, 0.9645], ["Ge", 0.5758, 0.6842, 0.6431], ["O", 0.5428, 0.7807, 0.9061], ["O", 0.9593, 0.5651, 0.7721], ["O", 0.2698, 0.7479, 0.913], ["O", 0.8423, 0.678, 0.9653], ["Ge", 0.2146, 0.9005, 0.6585], ["Ge", 0.6997, 0.9806, 0.7079], ["Ge", 0.4603, 0.0576, 0.8563], ["O", 0.3111, 0.3548, 0.6675], ["O", 0.0245, 0.1302, 0.802], ["O", 0.2207, 0.0636, 0.6693], ["O", 0.5266, 0.0127, 0.62]]}, "definitions": "The barrier for holes is the channel's valence edge less the insulator's, and that for electrons is the insulator's conduction edge less the channel's. By our own rule, the glass's valence edge passes over one filled level for every 20 anions, which in oxides usually puts it 0.2 to 0.7 eV under the highest, and with nitrogen can put it further. Its conduction edge passes over up to as many empty levels that are spread over fewer than ten atoms.", "run_times": ["r²SCAN and HSE06 on the channel's crystal (8 atoms): 8 s on 16 vCPUs (Intel Xeon).", "melt, quench and vibrations of the glass with PET-MAD, 6 runs (113 atoms): 2,566 to 3,112 s each on 4 vCPUs (AMD EPYC).", "r²SCAN relaxation of the glass in the DFT code, 6 runs (113 atoms): 136 to 574 s each on 16 vCPUs (AMD EPYC, Intel Xeon).", "levels of the glass in the DFT code, once with HSE06 and twice with dielectric-dependent PBE0, 6 runs (113 atoms): 417 to 1,131 s each on 16 vCPUs (AMD EPYC, Intel Xeon).", "melt and quench of the insulator on the channel with PET-MAD, 10 runs (290 atoms): 890 to 2,941 s each on 16 vCPUs (AMD EPYC, Intel Xeon).", "r²SCAN relaxation of the stack in the DFT code, 10 runs (386 atoms): 218 to 754 s each on 16 vCPUs (AMD EPYC, Intel Xeon)."]}